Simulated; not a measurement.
{"material": "amorphous SiO₂/largely crystalline HfO₂ with an oxide layer of 50% Be and 50% P, at 3.6×10¹⁴ cations/cm²", "family": "thinner and thicker dipole layers between amorphous silica and largely crystalline hafnia", "design": {"dopant": "P", "codopant": "Be", "share": 50, "cations": 4}, "added_cations_1e14_per_cm2": {"Be": 1.81, "P": 1.81}, "method": "Learned potentials made this structure. NEP89 quenched the two films, and PET-MAD relaxed them, and then, with every mass set to 25 u, melted the middle of the stack at 5000 K, held it at 3200 K for 4.5 ps, cooled it to 1400 K in 9 ps and then to 100 K, and relaxed it. r²SCAN at 500 eV (PAW, Γ point, dipole correction) then relaxed it for up to 12 steps, towards 0.12 eV/Å. Atoms tagged 0 stayed where the potentials put them, and those tagged 2 moved as one body. The undoped stacks' and crystalline oxides' values were calculated beforehand in the DFT code, with the same PAW files. A threshold shift is the vacuum step of a blank, which is the same stack with a layer of HfO₂, less this stack's. In trials with P alone, at eight cations a cell, no chain of bonds joined the silica to the hafnia in 3 of 16 cells. The shift of such a cell is that of two separate faces with the oxide between them, and not of a bonded gate stack. The blank's layer has as many cations as this one. What HSE06 adds to the blank is taken from a blank with eight. No cell was tested for whether bonds still join the silica to the hafnia.", "check_against_measurements": "At this dose the method failed its check. With La, Al and Y, mean shifts from the blank were 0.165 V off, where predicting no shift gives 0.166, though the three came out in the measured order. From the stack with no layer, which wasn't the check's zero, they were 0.05 V off. The measured values were interpolated or scaled from other doses, and the other elements and quantities are unchecked at this one. No measured shift was compared for Be. No measured shift was compared for P.", "limits": "There is no silicon channel, gate metal or fixed charge, and the layer was put at the interface by hand. The potentials have no explicit long-range electrostatics. PET-MAD's energies favour large dipoles more than r²SCAN's do, so it probably exaggerates differences between layers. The slab's free faces can set its gap. The melt's height is fixed by an assumed volume for each oxide, which the added thickness mostly repeats.", "note": "This is one small glass. Its step scatters from glass to glass by 0.6 to 1.2 V, depending on the layer, so only the mean of many is a prediction. A state's shares are as the DFT code divides it among the atoms, and another division would give other shares.", "zero_of_the_shifts": "The blank only adds HfO₂ to HfO₂, which should shift nothing, yet its vacuum step lies 0.21 ± 0.05 V from that of the stack with no layer, for an unknown cause. So the zero of these shifts is unsure by about that much, and those from the blank were mostly more negative than the measured ones. This layer's mean shift is negative from the blank and positive from the stack with no layer, so the calculation doesn't show which way it moves a threshold.", "threshold_shift_of_all_cells_V": {"mean": -0.17, "standard_error": 0.089, "cells": 127, "mean_from_the_stack_with_no_layer": 0.041}, "r2SCAN": {"vacuum_step_hafnia_less_silica_eV": -1.734, "slab_gap_eV": 4.039, "highest_filled_state_shares": {"O": 0.95, "Si": 0.0, "Hf": 0.05, "Be": 0.0, "P": 0.0}, "lowest_empty_state_shares": {"O": 0.42, "Si": 0.0, "Hf": 0.57, "Be": 0.0, "P": 0.01}, "threshold_shift_V": -0.222, "largest_force_left_eV_per_angstrom": 0.07, "dopants": {"Be": {"effective_coordination_number": 2.95, "oxygen_bond_angstrom": 1.557, "share_of_its_oxygens_on_Si": 0.17, "share_of_its_oxygens_on_Hf": 0.5}, "P": {"effective_coordination_number": 3.97, "oxygen_bond_angstrom": 1.538, "share_of_its_oxygens_on_Si": 0.12, "share_of_its_oxygens_on_Hf": 0.62}}, "Si_O_Si_bridges": 44, "oxygens_on_one_Si": 8, "O_O_bonds": 0}, "structure_from_the_learned_potentials": {"cell_angstrom": [10.5, 10.5, 28.0], "elements": "O O O O O Si O Si O O O O Si O Si O Si O Si O O O O Si O Si Si Si O Si O O O Si O Si Si O Si Si O O Si O O Si O Si O O O O O O O Si Si O O O O Si O O O O O O Si O O Si O O O O Hf O Hf Hf Hf Hf O O O O O O O Hf O O O O O O Hf O Hf Hf O O O O O O Hf O O O O Hf O Hf O O O Hf O Hf O O O O Hf O O O O O Hf Hf Hf O O Hf Hf O O Hf O Hf Hf Hf O O O Be O P O O P O Be", "tags": "11101000101010011001111111101001000111111101001000110011101000000100001011211122222121222121112122121111212211212121222222112212221211111211211211111111111", "positions_angstrom": [[4.24, 2.082, 10.376], [2.629, 7.886, 10.238], [6.106, 5.568, 11.657], [7.817, 4.798, 8.261], [0.534, 3.768, 12.345], [1.522, 1.25, 6.511], [5.402, 3.393, 8.004], [4.64, 0.647, 6.642], [6.844, 9.736, 13.105], [2.52, 8.545, 5.691], [4.156, 4.851, 9.989], [1.077, 5.396, 6.991], [4.376, 0.568, 9.749], [9.558, 6.74, 8.222], [8.636, 4.002, 7.105], [9.33, 1.177, 9.605], [4.677, 8.687, 15.156], [3.071, 0.876, 6.396], [10.462, 2.067, 8.864], [4.424, 9.251, 13.622], [1.531, 6.201, 15.027], [7.53, 6.817, 9.865], [6.408, 1.613, 15.036], [0.085, 5.163, 11.553], [8.139, 1.973, 11.929], [2.26, 7.07, 11.555], [5.453, 9.403, 12.327], [1.106, 8.886, 6.408], [8.005, 7.486, 12.339], [4.436, 5.568, 6.009], [0.708, 10.421, 5.948], [0.825, 2.789, 10.064], [4.964, 9.688, 6.008], [10.241, 6.297, 6.803], [1.336, 2.779, 5.905], [8.28, 9.058, 12.724], [4.533, 5.243, 11.509], [8.725, 9.855, 11.378], [3.93, 2.393, 11.949], [9.096, 0.923, 11.221], [3.626, 6.424, 12.117], [9.428, 5.081, 10.423], [2.011, 4.146, 6.537], [0.066, 1.087, 11.938], [1.316, 8.785, 8.035], [4.153, 4.334, 8.489], [2.416, 1.938, 12.194], [5.995, 3.208, 6.48], [0.04, 7.7, 6.025], [4.352, 5.691, 7.63], [1.367, 5.861, 10.916], [1.496, 7.93, 12.667], [7.597, 3.036, 6.374], [9.241, 5.176, 6.136], [2.987, 10.281, 9.498], [0.978, 2.352, 11.623], [6.853, 6.969, 11.326], [9.753, 3.099, 7.846], [5.671, 8.062, 11.435], [5.626, 4.54, 5.615], [3.855, 8.33, 7.929], [4.02, 8.399, 6.3], [4.667, 7.1, 5.564], [5.421, 1.825, 5.876], [1.115, 1.322, 8.056], [5.057, 10.399, 11.092], [2.792, 3.655, 7.891], [5.012, 0.698, 8.226], [2.661, 8.774, 8.952], [3.067, 4.83, 5.495], [4.842, 1.734, 13.151], [8.626, 5.834, 9.191], [0.345, 7.858, 16.698], [9.308, 6.359, 15.067], [2.145, 1.874, 22.503], [1.734, 5.607, 18.543], [3.838, 9.466, 18.096], [5.344, 8.003, 18.288], [7.395, 8.271, 22.076], [2.143, 5.685, 20.981], [0.395, 8.272, 22.079], [0.395, 3.021, 22.078], [7.395, 6.798, 20.688], [7.856, 0.444, 17.175], [0.394, 9.523, 20.494], [9.546, 0.269, 18.848], [0.395, 1.55, 20.689], [5.646, 7.126, 22.502], [0.395, 4.273, 20.496], [10.396, 4.609, 14.648], [9.143, 9.565, 22.45], [8.986, 2.614, 18.067], [9.111, 5.361, 18.844], [9.098, 8.206, 18.589], [9.144, 1.874, 22.502], [5.654, 0.032, 18.735], [3.895, 8.271, 22.08], [7.394, 1.548, 20.688], [5.752, 1.154, 16.859], [5.644, 5.685, 20.98], [2.126, 3.271, 15.788], [1.634, 2.686, 18.507], [9.128, 3.298, 14.206], [10.296, 4.772, 16.658], [2.144, 7.124, 22.505], [3.303, 8.5, 16.16], [5.644, 0.436, 20.978], [9.144, 7.124, 22.504], [7.379, 5.204, 16.757], [2.318, 8.073, 18.475], [3.892, 4.271, 20.497], [0.513, 9.004, 18.472], [7.394, 9.522, 20.493], [0.21, 7.568, 14.145], [3.893, 9.521, 20.495], [3.837, 5.438, 16.572], [2.142, 9.566, 22.453], [2.144, 0.436, 20.979], [0.395, 6.799, 20.689], [9.145, 0.436, 20.977], [5.644, 1.875, 22.503], [5.644, 4.317, 22.455], [3.742, 0.898, 16.969], [5.852, 5.463, 18.835], [7.394, 3.02, 22.079], [3.895, 1.549, 20.69], [7.4, 7.72, 16.855], [3.894, 6.797, 20.692], [7.392, 4.272, 20.495], [2.142, 4.316, 22.455], [7.273, 4.114, 18.434], [9.145, 5.685, 20.98], [7.162, 9.041, 18.33], [5.472, 9.678, 16.211], [6.048, 2.719, 17.942], [1.893, 1.67, 16.957], [2.247, 6.694, 16.839], [9.144, 4.314, 22.452], [1.941, 0.025, 18.522], [5.726, 6.39, 16.943], [5.645, 9.566, 22.452], [0.401, 4.198, 18.442], [9.06, 6.595, 17.054], [3.895, 3.02, 22.08], [10.211, 5.936, 12.928], [9.41, 9.062, 13.867], [4.707, 3.38, 15.118], [3.485, 4.091, 15.77], [5.348, 7.245, 15.148], [5.656, 2.639, 14.178], [4.089, 3.939, 12.328], [10.366, 1.017, 16.666], [9.175, 1.151, 17.635], [6.645, 3.501, 13.456], [8.074, 2.863, 13.168]]}, "structure_after_r2SCAN": {"cell_angstrom": [10.5, 10.5, 28.0], "elements": "O O O O O Si O Si O O O O Si O Si O Si O Si O O O O Si O Si Si Si O Si O O O Si O Si Si O Si Si O O Si O O Si O Si O O O O O O O Si Si O O O O Si O O O O O O Si O O Si O O O O Hf O Hf Hf Hf Hf O O O O O O O Hf O O O O O O Hf O Hf Hf O O O O O O Hf O O O O Hf O Hf O O O Hf O Hf O O O O Hf O O O O O Hf Hf Hf O O Hf Hf O O Hf O Hf Hf Hf O O O Be O P O O P O Be", "tags": "11101000101010011001111111101001000111111101001000110011101000000100001011211122222121222121112122121111212211212121222222112212221211111211211211111111111", "positions_angstrom": [[4.149, 2.046, 10.342], [2.635, 7.939, 10.285], [6.043, 5.466, 11.692], [7.817, 4.798, 8.261], [0.563, 3.768, 12.289], [1.522, 1.25, 6.511], [5.402, 3.393, 8.004], [4.64, 0.647, 6.642], [6.702, 9.643, 12.998], [2.52, 8.545, 5.691], [4.124, 4.801, 10.006], [1.077, 5.396, 6.991], [4.331, 0.549, 9.699], [9.558, 6.74, 8.222], [8.636, 4.002, 7.105], [9.339, 1.127, 9.555], [4.439, 8.314, 14.89], [3.071, 0.876, 6.396], [10.462, 2.067, 8.864], [4.255, 9.044, 13.419], [1.31, 5.854, 14.726], [7.518, 6.753, 9.895], [6.381, 1.212, 14.811], [0.103, 5.122, 11.408], [7.865, 1.856, 11.709], [2.219, 7.05, 11.544], [5.341, 9.282, 12.191], [1.106, 8.886, 6.408], [7.88, 7.426, 12.342], [4.436, 5.568, 6.009], [0.708, 10.421, 5.948], [0.806, 2.769, 10.072], [4.964, 9.688, 6.008], [10.241, 6.297, 6.803], [1.336, 2.779, 5.905], [8.162, 9.003, 12.671], [4.461, 5.158, 11.542], [8.664, 9.786, 11.333], [3.807, 2.31, 11.899], [8.964, 0.866, 11.133], [3.551, 6.348, 12.123], [9.459, 4.966, 10.295], [2.011, 4.146, 6.537], [-0.134, 1.138, 11.958], [1.316, 8.785, 8.035], [4.153, 4.334, 8.489], [2.308, 1.809, 12.17], [5.995, 3.208, 6.48], [0.04, 7.7, 6.025], [4.352, 5.691, 7.63], [1.374, 5.854, 10.806], [1.397, 7.842, 12.666], [7.597, 3.036, 6.374], [9.241, 5.176, 6.136], [2.927, 10.303, 9.446], [0.891, 2.298, 11.616], [6.771, 6.868, 11.317], [9.753, 3.099, 7.846], [5.583, 7.95, 11.298], [5.626, 4.54, 5.615], [3.855, 8.33, 7.929], [4.02, 8.399, 6.3], [4.667, 7.1, 5.564], [5.421, 1.825, 5.876], [1.115, 1.322, 8.056], [5.019, 10.31, 10.976], [2.792, 3.655, 7.891], [5.012, 0.698, 8.226], [2.661, 8.774, 8.952], [3.067, 4.83, 5.495], [4.723, 1.52, 13.006], [8.626, 5.834, 9.191], [0.105, 7.527, 16.311], [9.044, 6.106, 14.769], [1.814, 1.39, 22.127], [1.483, 5.112, 18.241], [3.521, 9.029, 17.794], [5.027, 7.546, 17.94], [7.064, 7.788, 21.7], [1.812, 5.201, 20.605], [0.063, 7.789, 21.702], [0.064, 2.537, 21.702], [7.064, 6.315, 20.312], [7.528, 0.008, 16.841], [0.063, 9.039, 20.118], [9.236, -0.152, 18.487], [0.064, 1.066, 20.312], [5.315, 6.643, 22.126], [0.064, 3.789, 20.119], [10.193, 4.427, 14.311], [8.811, 9.082, 22.073], [8.714, 2.18, 17.617], [8.8, 4.894, 18.481], [8.79, 7.786, 18.181], [8.812, 1.39, 22.126], [5.302, -0.397, 18.392], [3.564, 7.788, 21.703], [7.062, 1.065, 20.312], [5.387, 0.798, 16.537], [5.313, 5.201, 20.604], [1.934, 2.821, 15.458], [1.256, 2.184, 18.077], [8.976, 3.052, 13.907], [10.111, 4.491, 16.331], [1.813, 6.641, 22.128], [3.052, 8.085, 15.857], [5.312, -0.048, 20.602], [8.813, 6.641, 22.127], [7.104, 4.762, 16.388], [1.978, 7.635, 18.147], [3.561, 3.787, 20.121], [0.2, 8.616, 18.097], [7.063, 9.038, 20.116], [0.001, 7.413, 14.055], [3.561, 9.038, 20.119], [3.571, 5.005, 16.229], [1.811, 9.083, 22.076], [1.813, -0.048, 20.603], [0.064, 6.316, 20.313], [8.813, -0.047, 20.601], [5.313, 1.392, 22.127], [5.313, 3.833, 22.078], [3.401, 0.408, 16.595], [5.55, 4.991, 18.446], [7.063, 2.537, 21.702], [3.564, 1.065, 20.313], [7.076, 7.279, 16.493], [3.563, 6.314, 20.316], [7.061, 3.788, 20.119], [1.81, 3.832, 22.079], [6.991, 3.663, 18.07], [8.814, 5.202, 20.603], [6.805, 8.634, 17.915], [5.269, 9.262, 15.967], [5.799, 2.196, 17.777], [1.569, 1.192, 16.528], [1.983, 6.239, 16.555], [8.813, 3.831, 22.076], [1.639, -0.402, 18.196], [5.453, 5.949, 16.586], [5.314, 9.083, 22.075], [0.1, 3.74, 18.08], [8.746, 6.191, 16.731], [3.563, 2.537, 21.703], [10.052, 5.887, 12.699], [9.276, 8.985, 13.826], [4.591, 2.772, 15.188], [3.273, 3.61, 15.553], [5.07, 6.859, 14.801], [5.573, 2.282, 14.089], [3.974, 3.841, 12.347], [10.052, 0.479, 16.285], [8.863, 0.692, 17.248], [6.447, 3.309, 13.454], [7.852, 2.708, 12.966]]}, "run_times": ["melt and quench of 2 cells with the learned potential PET-MAD, 64 runs (155 atoms): 3,953 to 5,178 s each on 4 vCPUs (AMD EPYC).", "r²SCAN relaxation, 128 runs (155 atoms): 99 to 904 s each on 16 vCPUs (AMD EPYC, Intel Xeon).", "HSE06 single point, 3 runs (155 atoms): 358 to 512 s each on 16 vCPUs (AMD EPYC)."]}